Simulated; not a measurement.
{"formula": "Sr2PtN2", "space_group": "I4/mmm", "property": "magnetic ordering temperature, exchange couplings and magnons", "method": {"name": "r²SCAN linear response, with a classical Monte Carlo", "program": "The DFT code and UppASD 6.0.2", "known_error": "On insulators it came within a fifth of the measured ordering temperature for 10 of 16 in our first test, but within a quarter for only 3 of 11 in a second, where it gave 0.5 to 5 times the measured one."}, "notes": ["These values belong to the calculated collinear order, which may well not be the real one, and another order would have others.", "The spins are turned slightly, with all the electrons free to relax, and the energy is mapped on E = −Σ J e·e over pairs of unit vectors, so a positive J favours parallel spins.", "The response is on a k-mesh of 162 points, with 112 empty bands and a smearing of 0.05 eV.", "The model leaves out anisotropy, which can hold a collinear order against a small gain.", "The Curie–Weiss temperature is much rougher than an ordering temperature, and can have the wrong sign where couplings compete.", "A coupling's neighbours are the number of such pairs that an atom of its first site has, on average.", "With the same couplings, quantum spins S would have mean-field and Curie–Weiss temperatures (S + 1)/S times as large as these classical ones.", "The values leave out spin–orbit coupling.", "The remaining notes are on the crystal's structure and ground state.", "The ground state's two gaps alone don't show whether spin–orbit coupling has inverted the bands.", "The magnetic orders were compared without spin–orbit coupling, which is strong on Pt, and can change which is lowest.", "r²SCAN can choose the wrong magnetic order, or give one to a crystal that really has none."], "caution": "Some of these results are doubtful; see the notes after them.", "structure": {"cell": {"a": 3.859, "c": 12.813}, "sites": [["Sr", "4e", 0, 0, 0.3516], ["Pt", "2a", 0, 0, 0], ["N", "4e", 0, 0, 0.1493]], "relaxed_in": "r²SCAN", "starting_structure": "a calculated one from the Materials Project"}, "values": {"neel_temperature_K": null, "mean_field_temperature_K": null, "curie_weiss_temperature_K": -409, "model_keeps_the_order": false, "magnon_bandwidth_meV": null, "mean_spins_with_what_they_induce_μB": {"Pt": 1.66}, "chief_couplings": [{"pair": "Pt–Pt", "distance_Å": 3.86, "neighbours": 4, "spins": "opposed", "J_meV": -12.2}, {"pair": "Pt–Pt", "distance_Å": 5.46, "neighbours": 2, "spins": "parallel", "J_meV": -5.2}, {"pair": "Pt–Pt", "distance_Å": 5.46, "neighbours": 2, "spins": "parallel", "J_meV": -3.4}, {"pair": "Pt–Pt", "distance_Å": 6.96, "neighbours": 4, "spins": "parallel", "J_meV": -7.7}, {"pair": "Pt–Pt", "distance_Å": 6.96, "neighbours": 4, "spins": "opposed", "J_meV": -3.8}, {"pair": "Pt–Pt", "distance_Å": 8.85, "neighbours": 8, "spins": "parallel", "J_meV": 0.35}, {"pair": "Pt–Pt", "distance_Å": 8.85, "neighbours": 8, "spins": "opposed", "J_meV": 0.26}, {"pair": "Pt–Pt", "distance_Å": 12.81, "neighbours": 2, "spins": "parallel", "J_meV": 0.7}]}, "ground_state": {"method": "r²SCAN", "program": "dft", "energy_above_hull_meV_per_atom": 5, "magnetic_order": "antiferromagnetic"}, "notes_on_the_results": {"notes": ["In this calculation it is an insulator. That is judged on a k-mesh, between whose points so narrow a gap may close. The moment on N (0.40 μB) counts as induced, and not as a spin.", "All of one atom's couplings add up to: Pt +18.7 meV. In such a sum each counts as positive where it favours this order. The model fades them out between 7 and 14 Å, and each sum is of the faded ones, though the chief couplings are given whole. Pairs that the crystal's symmetry relates have different couplings in this order, which no Heisenberg model on a rigid lattice would give. The couplings are therefore averaged, and then add up to: Pt +32.8 meV. In the model, parallel spins lie 69 meV per spin above this order, with the structure held.", "Cooled in UppASD, the model ends in a spiral or canted state, 0.28 meV per spin below this order. That gain is 1.6% of the cooled state's energy. In that state the Pt–Pt pairs at 6.96 Å that are parallel in this order have a mean cosine of −1.00, and the Pt–Pt pairs at 6.96 Å that are opposed in this order have a mean cosine of +0.81. That is for the averaged couplings. With those that were calculated, a small turn lowers this order's energy markedly, so a canted state or another order may lie lower.", "In a classical Monte Carlo (UppASD) the cooled state orders at 34 K, against 129 K in mean field. Since that state isn't the collinear order that was calculated, neither of its temperatures is given as a value. Couplings from small turns may not hold so far from the calculated order, so they suggest only that turning some spins would lower it.", "The remaining notes are on the crystal's structure and ground state.", "Without a U, the gap in r²SCAN of a compound with moments on an open d shell can be several times too narrow."]}, "run_times": {"this_property": ["r²SCAN single point (10 atoms, 96 k-points, spin-polarised, light settings): 13 s on 4 vCPUs (AMD EPYC).", "r²SCAN single point with exchange couplings (10 atoms, 162 k-points, spin-polarised): 2.4 min on 16 vCPUs (AMD EPYC).", "UppASD, classical Heisenberg Monte Carlo temperature scan with the model's ground state (2 spins and 126 couplings per cell, supercells of some thousands of spins): 41 s on 16 vCPUs (AMD EPYC).", "Together these used 51 vCPU-minutes."]}}